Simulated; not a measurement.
{"formula": "Ti3Ni2Cu3", "space_group": "P-62m", "property": "orbital make-up of the electronic states", "method": {"name": "r²SCAN, with Löwdin's projections of the states", "program": "our DFT code", "known_error": "In our tests on 61 crystals, our DFT code and VASP agreed within 0.05 eV on a centre and 1 point on a share nine times in ten, but another choice of orbitals often changes a share by 10 to 60% of itself, and typically moves a centre by 0.1 eV, or by 0.3 for an early metal's d and 0.7 for a metal's p."}, "notes": ["Our DFT code projects the states on free atoms' orbitals, made orthogonal by Löwdin's method, and our own script averages over energy, so counts and shares are approximate.", "A shell's centre is the mean energy of the middle 80% of its filled states, over all its element's atoms, and its marks are the means around their 10% and 90% points. Its count includes its share of the bonds, so a formally empty shell has one too.", "Energies are from the Fermi level, and states are counted down to −12 eV, or −17 for Ti 3d. A shell may have gaps between its marks, so its centre is a mean and needn't be a level. Weight in a distant band can pull a mark far out, and the centre too.", "Densities of states are of both spins, and are converged to about 5%, except beside narrow peaks and in dips. Those at the Fermi level are averaged over about 0.1 eV, so beside a steep edge they take in its tail.", "The rest of the states lies in shells that aren't named, such as most elements' outer s, or in no orbital, as between the atoms. Most metals' empty p shells aren't projected on, so their neighbours' counts and shares take in part of that weight."], "values": {"filled_shells": {"Ti 3d": {"electrons_per_atom": 3.0, "centre_eV": -2.26, "lower_mark_eV": -4.5, "upper_mark_eV": -0.3}, "Ni 3d": {"electrons_per_atom": 8.8, "centre_eV": -2.85, "lower_mark_eV": -4.1, "upper_mark_eV": -1.7}, "Cu 3d": {"electrons_per_atom": 9.7, "centre_eV": -3.29, "lower_mark_eV": -4.3, "upper_mark_eV": -2.3}}, "states_at_the_fermi_level_per_eV_per_atom": 0.52, "mean_states_per_eV_per_atom_in_ranges_from_the_fermi_level": {"−1.5 to 0 eV": 0.6, "−0.3 to 0 eV": 0.6, "0 to 0.3 eV": 0.54, "0 to 1.5 eV": 0.96}, "shares_at_the_fermi_level_percent": {"Ti 3d": 62, "Ni 3d": 10, "Cu 3d": 7, "the rest": 21}, "states_at_the_fermi_level_per_eV_per_atom_of_its_element": {"Ti 3d": 0.86, "Ni 3d": 0.22, "Cu 3d": 0.091}}, "structure": {"cell": {"a": 6.454, "c": 2.981}, "sites": [["Ti", "3f", 0.4122, 0, 0], ["Ni", "2d", "1/3", "2/3", 0.5], ["Cu", "3g", 0.7695, 0, 0.5]], "relaxed_in": "r²SCAN", "starting_structure": "a calculated one from the Alexandria database"}, "ground_state": {"method": "r²SCAN", "program": "our DFT code", "energy_above_hull_meV_per_atom": 60, "magnetic_order": "none"}, "notes_on_the_results": {"notes": ["Within 1.5 eV of the Fermi level the density of states, per eV and atom and averaged over about 0.1 eV, is highest (1.52) at +0.65 eV. It stays above half of that from +0.23 to +1.03 eV. Within 1.5 eV of the Fermi level it is lowest (0.38) at the lower end of that range."]}, "run_times": {"this_property": ["Our DFT code, r²SCAN single point with density of states (8 atoms, 588 k-points, 3,168-point k-mesh for the density of states): 1.8 min on 4 vCPUs (AMD EPYC)."]}}